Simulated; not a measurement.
{"formula": "AgZn3Al", "space_group": "Cm", "property": "Bader charges", "method": {"name": "r²SCAN, with Bader's analysis of the density", "program": "our DFT code", "known_error": "In our tests on over 100 crystals, our DFT code's and VASP's mean charges of an element differed by 0.01 e in the median, and by about 0.3 e at most, in perchlorates, where our DFT code's match a calculation with all the electrons."}, "notes": ["Sites are numbered by element in the order of the structure's list, and are given only where an element's atoms differ by 0.05 e or more.", "A Bader charge is not an oxidation state: in a salt it's usually smaller, and in an alloy it also counts how the atoms share the space.", "Our own script averages the atoms' charges, and gives any maximum of the density on a bond between two like atoms of a non-metal or metalloid to those atoms.", "Electrons between the atoms, as in an electride, count as an atom's unless the density has a maximum there."], "structure": {"cell": {"a": 13.956, "b": 2.926, "c": 3.844, "beta": 105.03}, "sites": [["Ag", "2a", 0, 0, 0], ["Zn", "2a", 0.201, 0, 0.2031], ["Zn", "2a", 0.3971, 0, 0.3977], ["Zn", "2a", 0.6033, 0, 0.6025], ["Al", "2a", 0.7986, 0, 0.7996]], "relaxed_in": "r²SCAN", "starting_structure": "a calculated one from the Alexandria database"}, "values": {"mean_charges_e": {"Ag": -0.41, "Zn": -0.12, "Al": 0.77}, "charges_of_unlike_sites_e": {"Zn1": -0.23, "Zn2": -0.16, "Zn3": 0.02}, "mean_basin_volumes_Å3": {"Ag": 18.3, "Zn": 15.1, "Al": 12.3}}, "ground_state": {"method": "r²SCAN", "program": "our DFT code", "energy_above_hull_meV_per_atom": 40, "magnetic_order": "none"}, "notes_on_the_results": {"notes": ["The remaining notes are on the crystal's structure and ground state.", "The crystal's relaxation began in space group P1 with 5 atoms in the primitive cell, and ended within 0.03 Å of the higher symmetry of space group Cm."]}, "run_times": {"this_property": ["Our DFT code, r²SCAN single point with Bader charges (5 atoms, 1,188 k-points): 40 s on 4 vCPUs (AMD EPYC)."]}}